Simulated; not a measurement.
{"formula": "Rb2PbGeI6", "space_group": "Fm-3m", "property": "Bader charges", "method": {"name": "r²SCAN+rVV10, with Bader's analysis of the density", "program": "our DFT code", "known_error": "In our tests on over 100 crystals, our DFT code's and VASP's mean charges of an element differed by 0.01 e in the median, and by about 0.3 e at most, in perchlorates, where our DFT code's match a calculation with all the electrons."}, "notes": ["A Bader charge is not an oxidation state: in a salt it's usually smaller, and in an alloy it also counts how the atoms share the space.", "Our own script averages the atoms' charges, and gives any maximum of the density on a bond between two like atoms of a non-metal or metalloid to those atoms.", "The values leave out spin–orbit coupling.", "The remaining notes are on the crystal's structure and ground state.", "The ground state's two gaps alone don't show whether spin–orbit coupling has inverted the bands.", "Without spin–orbit coupling, the gap in r²SCAN+rVV10 of a compound of Pb, Bi or Po can be far wider than the real one, as it is in PbTe and Bi₂Te₃.", "With spin–orbit coupling a gap in r²SCAN+rVV10 is usually too narrow, unless the bands are inverted, so it needn't be nearer the real one than the gap without."], "structure": {"cell": {"a": 12.101}, "sites": [["Rb", "8c", 0.25, 0.25, 0.25], ["Pb", "4a", 0, 0, 0], ["Ge", "4b", 0.5, 0.5, 0.5], ["I", "24e", 0.2581, 0, 0]], "relaxed_in": "r²SCAN+rVV10", "starting_structure": "a calculated one from the Alexandria database"}, "values": {"mean_charges_e": {"Rb": 0.89, "Pb": 0.96, "Ge": 0.76, "I": -0.59}, "mean_basin_volumes_Å3": {"Rb": 36.0, "Pb": 25.1, "Ge": 18.2, "I": 53.9}}, "ground_state": {"method": "r²SCAN+rVV10", "program": "our DFT code", "energy_above_hull_meV_per_atom": 71, "magnetic_order": "none"}, "run_times": {"this_property": ["Our DFT code, r²SCAN+rVV10 single point with Bader charges (10 atoms, 5×5×5 k-mesh): 38 s on 4 vCPUs (Intel Xeon)."]}}